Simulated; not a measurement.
{"material": "P2₁/m Ir₄Si₅(001) on Pm-3m NiAl(111)", "family": "joints between two conductors", "design": {"substrate": "NiAl", "film": "Ir4Si5", "fit": 1}, "method": "One abrupt interface between two stoichiometric slabs in vacuum, at 0 K, with the film strained to the substrate. Indices are on the axes of each space group's standard setting. Each crystal was relaxed beforehand in r²SCAN+rVV10 in VASP. The learned potential PET-MAD ranked its faces and endings, and with D3 chose the arrangement, and but for magnetic metals and some other magnets set the film's thinning and inner displacements and each slab's far face, which DFT holds as they are. r²SCAN+rVV10 in our DFT code (PAW, 480 eV, dipole correction) relaxed up to 6 Å on each side of the interface, and the same atoms of each slab alone, for up to three pairs of endings. The values are those of the pair with the highest work of separation less the cost of its two cuts, which is the potential's less what the bare slabs gain in DFT.", "check_against_measurements": {"summary": "The works were compared with published values for 30 pairs. The 6 pairs of solid elements, whose values rest on estimated surface energies, were 0.27 J/m² off (root mean square), but the 24 of a metal on a carbide, nitride or boride, mostly measured as liquid drops and then raised by 28% (the median by which the solid metals' calculated surface energies exceed their liquids' measured surface tensions), were 1.3 J/m² too high on average, and their differences hardly beat predicting none (1.15 against 1.26 J/m²). The work functions of 41 faces, nearly all of elements, were 0.31 eV off, and 0.11 eV too low on average. Works between other compounds, and the distance, are unchecked. About a fifth of the library was added after this comparison: most of its magnets, ordered alloys and semimetals, every crystal of over 24 atoms, and those with Pr, Nd or a noble gas.", "properties": {"work of separation": {"bar": "missed, with an error in a change of 1.18 J/m², against a bar of 0.45 and 1.44 for predicting no change", "least_change_taken_as_resolved": "1.45 J/m²"}, "contact potential": {"bar": "missed, with an error in a change of 0.41 eV, against a bar of 0.30 and 0.82 for predicting no change", "least_change_taken_as_resolved": "0.45 eV"}}}, "warnings": ["Nothing tests how far the two crystals would react in time, or whether this interface could be grown. Other faces, endings or oxygen contents can give very different values."], "substrate": {"formula": "NiAl", "space_group": "Pm-3m", "lattice_lengths_A": [2.857, 2.857, 2.857], "face": "(111)", "cells_in_the_ending": 1, "outer_planes_before_relaxing": "Ni, Al at 0.8 Å, Ni at 1.6 Å, Al at 2.5 Å", "on_the_relaxed_bare_face": "each element's outermost atom lies at a depth of 0.0 Å for Ni and 0.5 Å for Al", "bare_work_function_eV": 4.43}, "film": {"formula": "Ir4Si5", "space_group": "P2_1/m", "lattice_lengths_A": [5.893, 3.611, 12.346], "face": "(001)", "cells_in_the_ending": 1, "outer_planes_before_relaxing": "Si, Si at 1.0 Å, Ir₂ at 1.6 Å, Si at 2.7 Å", "on_the_relaxed_bare_face": "each element's outermost atom lies at a depth of 0.0 Å for Si and 1.7 Å for Ir", "note": "The lattice lengths are the unstrained crystal's, and the bare levels the strained film's.", "bare_work_function_eV": 4.68}, "fit": "2 cells of Ir₄Si₅(001) on 3 of NiAl(111), with [110] along [1-21], in 42.4 Å² and 78 atoms; the film is strained by +2.9% and −3.1% in the plane and +0.4% along its normal", "values": {"work_of_separation_J_per_m2": 3.78, "shortest_distance_across_A": 2.16, "contact_potential_eV": 0.25}, "standard_errors": {}, "definitions": {"work_of_separation_J_per_m2": "The energy to part the interface into two relaxed slabs, with the film still strained.", "shortest_distance_across_A": "The shortest distance between an atom of the substrate and one of the film.", "contact_potential_eV": "The film's work function less the substrate's, on the bare faces that join."}, "search": ["the learned potential PET-MAD, with D3's dispersion, relaxed 48 placings of 6 pairs of endings, and has a work of separation of 4.12 J/m² for this one", "NiAl ends, before relaxing and in one cell of its face, in Ni, Al at 0.8 Å, Ni at 1.6 Å, Al at 2.5 Å", "Ir₄Si₅ ends, before relaxing and in one cell of its face, in Si, Si at 1.0 Å, Ir₂ at 1.6 Å, Si at 2.7 Å"], "other_endings": ["in the same DFT with Ir₄Si₅ ending in Si, Ir at 0.3 Å, Ir at 1.5 Å, Si at 1.9 Å, which ranks 0.17 J/m² behind: contact potential +0.35 eV and work of separation 3.68 J/m², with a bare work function of 4.78 eV for Ir₄Si₅ and Si–Ni nearest across (its joined cell's furthest atom, of Si, moved 2.68 Å; less sure, for a rearranged joined cell and the start of a reaction or of mixing)", "in the same DFT with Ir₄Si₅ ending in Ir, Si at 0.3 Å, Si at 1.1 Å, Si at 2.1 Å, which ranks 0.45 J/m² behind: contact potential +0.62 eV and work of separation 3.53 J/m², with a bare work function of 5.05 eV for Ir₄Si₅ and Si–Ni nearest across (its joined cell's furthest atom, of Ir, moved 0.37 Å)"], "bonding": "shortest distance across 2.16 Å (Si–Ni, the film's atom first); contacts within 1.17 times their covalent radii and 0.7 Å of both atoms' shortest: Si–Ni 23.6 per nm² at 2.16–2.66 Å, Si–Al 7.1 per nm² at 2.56–2.66 Å, Ir–Ni 9.4 per nm² at 2.63–2.82 Å, Ir–Al 2.4 per nm² at 2.94 Å", "structure": {"cell_A": [[0.0, 6.999, 0.0], [-6.061, -3.499, 0.0], [0.0, 0.0, 35.84]], "symbols": "Al Ni Al Ni Al Ni Al Ni Al Ni Al Ni Al Ni Al Ni Al Ni Al Ni Al Ni Al Ni Al Ni Al Ni Al Ni Al Ni Al Ni Al Ni Al Ni Al Ni Al Ni Si Ir Ir Si Si Si Ir Ir Si Si Ir Ir Si Si Ir Ir Si Si Si Ir Ir Si Si Si Ir Ir Si Si Ir Ir Si Si Ir Ir Si Si", "substrate_atoms": 42, "positions_from_the_learned_potential_A": [[-2.02, 1.17, 6.57], [-4.04, -0.0, 7.38], [-4.04, 2.33, 8.07], [-2.02, 1.16, 9.0], [-4.04, -0.0, 9.8], [-4.04, 2.33, 10.61], [-2.02, 1.16, 11.45], [-4.05, -0.0, 12.28], [-4.04, 2.36, 13.1], [-2.02, 1.15, 13.87], [-4.06, 0.01, 14.72], [-4.02, 2.46, 15.63], [-2.03, 1.06, 16.32], [-4.14, 0.34, 17.07], [-4.04, -2.33, 6.57], [-0.0, -0.0, 7.38], [-0.0, 2.33, 8.07], [-4.04, -2.34, 9.0], [-0.0, 7.0, 9.8], [-0.0, 2.33, 10.61], [-4.04, 4.66, 11.45], [-6.06, -3.49, 12.27], [-6.05, -1.18, 13.13], [-4.07, -2.34, 14.03], [-0.01, 0.0, 14.75], [-6.01, -1.24, 15.77], [-3.97, -2.14, 16.71], [-5.99, 3.3, 17.24], [-0.0, 4.66, 6.57], [-2.02, 3.5, 7.38], [-2.02, -1.17, 8.07], [-0.0, 4.66, 9.0], [-2.02, 3.5, 9.8], [-2.02, 5.83, 10.61], [-0.0, 4.66, 11.45], [-2.01, 3.49, 12.26], [-2.05, -1.17, 13.09], [-0.01, 4.69, 13.78], [-2.0, 3.48, 14.69], [-2.05, 5.8, 15.55], [-0.03, 4.68, 16.14], [-1.79, 3.44, 17.08], [-3.04, 4.06, 29.27], [-2.27, 1.9, 28.87], [-2.07, 5.74, 27.8], [-4.38, -1.76, 27.45], [-2.7, 1.14, 26.73], [-2.57, 4.86, 25.7], [-4.78, -2.47, 25.12], [-1.44, -0.17, 25.07], [-3.63, -0.47, 23.97], [-0.63, 1.23, 23.25], [-4.52, -2.0, 22.29], [-1.77, -0.72, 22.33], [-2.63, 1.29, 21.39], [-2.54, 4.85, 20.65], [-4.63, -2.57, 19.47], [-1.26, -0.19, 19.59], [-3.5, -0.5, 18.96], [-0.39, 1.79, 18.16], [-0.01, 2.31, 29.27], [-5.3, 3.65, 28.87], [-5.1, 0.49, 27.8], [-1.35, 3.49, 27.45], [-5.73, 2.89, 26.73], [-5.6, -0.39, 25.7], [-1.75, 2.78, 25.12], [-4.47, 1.58, 25.07], [-0.6, 4.78, 23.97], [-3.67, 2.96, 23.24], [-1.48, 3.25, 22.33], [-4.81, 0.98, 22.33], [-5.61, 3.05, 21.4], [-5.73, -0.56, 20.58], [-1.97, 2.79, 19.61], [-4.68, 1.42, 19.64], [-0.76, 4.74, 18.66], [-3.74, 2.57, 17.87]], "relaxed_positions_A": [[-2.02, 1.17, 6.57], [-4.04, -0.0, 7.38], [-4.04, 2.33, 8.07], [-2.02, 1.16, 9.0], [-4.04, -0.0, 9.8], [-4.04, 2.33, 10.61], [-2.02, 1.16, 11.45], [-4.05, 0.0, 12.28], [-4.03, 2.36, 13.11], [-2.01, 1.15, 13.88], [-4.05, 0.01, 14.73], [-4.03, 2.46, 15.64], [-2.01, 1.08, 16.3], [-4.12, 0.35, 17.08], [-4.04, -2.33, 6.57], [-0.0, -0.0, 7.38], [-0.0, 2.33, 8.07], [-4.04, -2.34, 9.0], [-0.0, 7.0, 9.8], [-0.0, 2.33, 10.61], [-4.04, 4.66, 11.45], [-6.07, -3.5, 12.28], [-6.05, -1.18, 13.13], [-4.06, -2.34, 14.03], [-0.01, 0.0, 14.76], [-6.02, -1.22, 15.71], [-4.01, -2.16, 16.66], [-6.02, 3.32, 17.27], [-0.0, 4.66, 6.57], [-2.02, 3.5, 7.38], [-2.02, -1.17, 8.07], [-0.0, 4.66, 9.0], [-2.02, 3.5, 9.8], [-2.02, 5.83, 10.61], [-0.0, 4.66, 11.45], [-2.02, 3.5, 12.27], [-2.05, -1.17, 13.11], [-0.0, 4.68, 13.8], [-2.0, 3.49, 14.72], [-2.05, 5.81, 15.59], [-0.03, 4.68, 16.17], [-1.77, 3.42, 17.12], [-3.05, 4.07, 29.32], [-2.28, 1.91, 28.93], [-2.08, 5.75, 27.86], [-4.39, -1.75, 27.5], [-2.71, 1.15, 26.78], [-2.59, 4.87, 25.75], [-4.8, -2.46, 25.18], [-1.46, -0.16, 25.12], [-3.64, -0.46, 24.03], [-0.64, 1.24, 23.29], [-4.54, -1.96, 22.33], [-1.76, -0.71, 22.36], [-2.64, 1.31, 21.45], [-2.58, 4.84, 20.71], [-4.67, -2.61, 19.49], [-1.35, -0.19, 19.62], [-3.55, -0.57, 18.96], [-0.45, 1.76, 18.22], [-0.02, 2.32, 29.32], [-5.31, 3.66, 28.93], [-5.11, 0.5, 27.86], [-1.36, 3.5, 27.5], [-5.75, 2.9, 26.78], [-5.62, -0.38, 25.75], [-1.77, 2.79, 25.18], [-4.49, 1.59, 25.12], [-0.61, 4.79, 24.03], [-3.69, 2.98, 23.27], [-1.48, 3.26, 22.4], [-4.82, 1.01, 22.37], [-5.62, 3.05, 21.41], [-5.74, -0.54, 20.63], [-2.0, 2.8, 19.66], [-4.64, 1.38, 19.65], [-0.75, 4.74, 18.73], [-3.75, 2.6, 17.89]], "largest_force_eV_per_A": 0.047}, "run_times": ["structure search with the learned potential PET-MAD and D3 (78 atoms): 192 s on 16 vCPUs (AMD EPYC).", "r²SCAN+rVV10 relaxation of a slab in our DFT code, 7 runs (36 to 78 atoms): 57 to 431 s each on 16 vCPUs (Intel Xeon).", "r²SCAN+rVV10 single point of a slab in our DFT code, 7 runs (36 to 78 atoms): 42 to 291 s each on 16 vCPUs (Intel Xeon)."]}